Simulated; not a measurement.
{"formula": "CsC2N5", "space_group": "C2/c", "property": "lattice thermal conductivity", "of": {"temperature_K": 600}, "method": {"name": "the phonons' Boltzmann equation with three-phonon, four-phonon and isotope scattering, and wave-like tunnelling between branches, on forces from r²SCAN", "program": "The DFT code, phono3py 4.13 and FourPhonon 1.3, with our own scripts for the force constants", "known_error": "In our tests near 300 K, some in PBEsol, crystals that were too anharmonic for this method or had imaginary modes came out at 0.3 to 4 times the measured value."}, "notes": ["Wavevectors q are in the reciprocal axes of the conventional cell.", "The remaining notes are on the crystal's structure and ground state.", "The gap in r²SCAN is typically 20 to 30% too narrow, by our tests."], "caution": "Some of these results are doubtful; see the notes after them.", "structure": {"cell": {"a": 8.424, "b": 11.095, "c": 6.908, "beta": 120.76}, "sites": [["Cs", "4e", 0, 0.1122, 0.25], ["C", "4e", 0, 0.5779, 0.25], ["C", "4e", 0, 0.7052, 0.25], ["N", "4e", 0, 0.8095, 0.25], ["N", "8f", 0.0871, 0.3981, 0.2758], ["N", "8f", 0.147, 0.4894, 0.7937]], "relaxed_in": "r²SCAN", "starting_structure": "a measured one from the Crystallography Open Database"}, "values": {"conductivity_W_per_m_K": null}, "ground_state": {"method": "r²SCAN", "program": "dft", "energy_above_hull_meV_per_atom": 246, "magnetic_order": "none"}, "notes_on_the_results": {"notes": ["The conductivity isn't settled, since the calculation gives its phonons a mean width of 58.5% of their frequencies, counting none as over 100%, which is too wide for the method, whose limit is 8%. That width may be the method's error, since the crystal has stiff bonds, with phonons up to 2298 cm⁻¹, and where such bonds swing, as in a molecular ion, this method can overstate four-phonon scattering. Without four-phonon scattering, whose calculated rates are unsure once they are so high, the mean width would be 6.0%. The fitted force constants give no imaginary phonon.", "The solution itself came to 1.85 W/(m K), as a mean over directions. That and the figures below may be far off, and count as no values. In our tests, crystals that were too anharmonic mostly came out at 0.4 to 0.9 times their measured conductivities, but CuI at 4 times. The force constants were fitted to the forces in 86 randomly displaced supercells, with Born charges found by perturbation theory with r²SCAN.", "By direction, the solution came to 1.81 W/(m K) along a, 3.54 along b and 0.24 along c, and its principal values are 0.09, 1.92 and 3.54. The lowest lies 14° from the normal to a and b.", "The heat capacity is 1.88 MJ/(m³ K). In displacements as large as classical thermal motion's, the cubic forces are 18% of the harmonic ones. The strongest bonds set that figure, which says little of a loosely held atom. Over all the modes, most of which carry little heat, the phonons' widths are on average 58.5% of their frequencies, and would be 6.0% without four-phonon scattering. Four-phonon collisions make 53% of the scattering of those that carry the heat.", "Half of the heat is carried by phonons below 27 cm⁻¹, and nine tenths below 51, in a spectrum that reaches 2298 and whose widest gap runs from 1427 to 2292. Half is carried by free paths of over 2.4 nm, in modes that hold 0.49% of the heat capacity. Half is carried by phonons that are faster than 1.6 km/s, and half by those that live longer than 1.0 ps. These medians follow whichever modes still carry the heat, so more scattering can raise them. Those figures are of the mean over directions. In the worst one, half of the heat is carried by modes that hold 0.30% of the heat capacity, and the carriers' velocities have a median component that way of 0.93 km/s, and their lifetimes a median of 1.3 ps. In the best, those are 0.28%, 1.5 km/s and 0.97 ps.", "By frequency, in steps of 10 cm⁻¹ from zero, the shares of the heat are 8, 17, 39, 16, 8, 6 and 1%, with 4% above 70. By branch, counted from the lowest at each wavevector, the first 6 carry 24, 35, 28, 4, 3 and 2%, and the other 42 together 5%.", "These are the 8 modes with the largest shares of the heat on this mesh of 490 wavevectors, each with its number of equivalent wavevectors, its frequency, speed and lifetime, and their joint share: branch 3 at q = (1/7, 0, 0), ×2, 22 cm⁻¹, 3.2 km/s, 3.1 ps, 4.5%; branch 3 at q = (1/7, 1/5, −1/7), ×4, 27 cm⁻¹, 3.3 km/s, 1.3 ps, 3.7%; branch 3 at q = (0, 1/5, 1/7), ×4, 28 cm⁻¹, 3.2 km/s, 1.3 ps, 3.4%; branch 1 at q = (0, 0, 1/7), ×2, 9 cm⁻¹, 1.2 km/s, 14 ps, 3.0%; branch 3 at q = (1/7, 1/5, 0), ×4, 29 cm⁻¹, 3.2 km/s, 1.0 ps, 2.6%; branch 3 at q = (1/7, 0, −1/7), ×2, 19 cm⁻¹, 2.6 km/s, 2.2 ps, 2.4%; branch 3 at q = (0, 1/5, 0), ×2, 25 cm⁻¹, 4.0 km/s, 1.1 ps, 2.3%; branch 2 at q = (1/7, 0, 0), ×2, 11 cm⁻¹, 1.6 km/s, 5.1 ps, 1.8%. The modes nearest Γ also stand for the longer waves that the mesh misses, so their shares, and those of the lowest frequencies, depend on the mesh. The four-phonon rates are sampled at random, so the lifetime and share of a mode that is scattered mostly that way can be far off.", "It would be 9% higher without four-phonon scattering, the same with one isotope of each element, and the same by relaxation times. Tunnelling between modes gives 96% of it, or 1.8 W/(m K), which is left out of the shares of the heat above. In grains of 100 nm, whose walls scatter every phonon, it is 1.85 W/(m K), or 100% as much. That includes 1.8 W/(m K) of tunnelling, which was calculated again with the walls' scattering added to the modes' widths. Of the heat in those grains, tunnelling aside, half is carried below 27 cm⁻¹ and nine tenths below 52, and the lowest three branches carry 86%. With tunnelling, the conductivity within such a grain is 1.81 W/(m K) along a, 3.54 along b and 0.24 along c. Tunnelling isn't calculated again for the mean values without four-phonon scattering and with one isotope of each element, but is held at 1.8 W/(m K).", "By the fitted force constants, the lowest optical mode at Γ is 45 cm⁻¹, moving the atoms mostly along c, with 80% of its kinetic energy on Cs and 14% on N; and the lowest mode of the waves that double the cell, at q = (1/2, 1/2, 0), is 30 cm⁻¹, moving the atoms mostly along c, with 86% of its kinetic energy on Cs and 11% on N. Under 40 cm⁻¹ the fit can be off by tens of cm⁻¹, and can hide a weak instability. A mode can be low because its atoms are heavy, so these shares needn't show which atom is held most loosely.", "At 600 K its phonons are strongly damped. Heat then also shifts their frequencies, which is left out, and can change the value by a third or more. The widths and the four-phonon share may be too high, and the conductivity too low, since the crystal has stiff bonds, with phonons up to 2298 cm⁻¹, and where such bonds swing, as in a molecular ion, this method can overstate four-phonon scattering.", "A separate calculation of its harmonic spectrum, by frozen waves, found no imaginary mode at its own wavevectors."]}, "run_times": {"this_property": ["Drawing of randomly displaced supercells: 2 s on 4 vCPUs (AMD EPYC).", "r²SCAN single point, 38 runs: from 9 s (48 atoms, 4 k-points) to 21 s (80 atoms, 2 k-points) on 4 vCPUs (AMD EPYC), summing to 10 min.", "r²SCAN single point, 52 runs: from 5 s (64 atoms, 4 k-points) to 15 s (80 atoms, 2×2×2 k-mesh) on 16 vCPUs, summing to 7.5 min.", "r²SCAN DFPT permittivity and Born charges with their ground state (16 atoms, 36 k-points, further k-points of its own for the field's response): 13 s on 16 vCPUs (AMD EPYC).", "phono3py and FourPhonon, phonon Boltzmann transport with three-phonon scattering and randomly sampled four-phonon processes, after a fit of force constants to given forces (16 atoms, 490 three-phonon q-points): 5.8 min on 16 vCPUs (Intel Xeon).", "Together these used 4.3 vCPU-hours."]}}